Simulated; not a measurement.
{"material": "amorphous Si₉₂Sc₈ oxynitride with 40% N", "family": "silicate, aluminate and oxynitride glasses", "design": {"Al": 0, "Mg": 0, "Sr": 0, "La": 0, "Y": 0, "Sc": 8, "Ta": 0, "Ti": 0, "nitrogen": 40}, "nominal_atomic_percent": {"Si": 34.94, "Sc": 3.04, "O": 37.22, "N": 24.81}, "method": "A learned potential (a NEP fitted to r²SCAN) cooled 16 melts of about 402 atoms from 4256 K at 7 K/ps in LAMMPS. Anions were kept from pairing in the melts, and any percentage of N in the name is of the anions. The densities and neighbours are the potential's, at 300 K, over the 16 that stayed amorphous. The mean coordination counts the anions around a cation, which lie within 2.75 Å of Sc and 2.1 Å of Si, or 0.1 Å more for nitrogen. The neighbours are counted in the same way. The rest are means over small cells, which the potential quenched faster. r²SCAN in the DFT code relaxed the atoms without spin, in a cell whose volume the potential had set, and HSE06 was run on the result. A gap lies between a cell's highest filled and lowest empty levels at Γ, so tail and defect states count. The formation energy is from the elements' crystals and O₂ and N₂ molecules, with no correction. The quench is many orders of magnitude faster than any real melt's, and the glass has no hydrogen or pores, so a deposited film may be denser or lighter. This composition may crystallise, unmix or lose nitrogen when it is really melted.", "check_against_measurements": {"summary": "This method's density was compared with 56 measurements on bulk silicate, aluminate and oxynitride glasses, of which 23 were new after the potential's last refit. It was 4% low on average and 11% low at worst, in the only glass with Ta, and a change between two glasses was off by 3.7% (root mean square). Only one glass had Ti, and every one with nitrogen also had Mg, Sr, Sc, Y or La. The number density is the same quantity over the known mean mass, so it has the same errors. No deposited film was compared, and nor was any gap, formation energy or coordination number.", "properties": {"density": {"bar": "met", "least_change_taken_as_resolved": "8%"}, "number density": {"bar": "met", "least_change_taken_as_resolved": "8%"}}}, "density_g_per_cm3": {"mean": 2.73, "standard_error": 0.011}, "atoms_per_nm3": {"mean": 79.78, "standard_error": 0.33}, "mean_coordination": {"mean": 4.102, "standard_error": 0.007}, "formation_energy_ev_per_atom": {"mean": -2.096, "standard_error": 0.012}, "r2scan_gap_ev": {"mean": 2.984, "standard_error": 0.452}, "hse06_gap_ev": {"mean": 4.063, "standard_error": 0.426}, "each_glass_density_g_per_cm3": [2.722, 2.834, 2.756, 2.685, 2.687, 2.765, 2.728, 2.767, 2.688, 2.714, 2.703, 2.705, 2.786, 2.766, 2.693, 2.677], "neighbours": {"Sc": {"O": {"number": 3.308, "distance_angstrom": 2.185}, "N": {"number": 1.969, "distance_angstrom": 2.224}}, "Si": {"O": {"number": 2.014, "distance_angstrom": 1.641}, "N": {"number": 1.987, "distance_angstrom": 1.738}}}, "small_cells": {"asked": 6, "relaxed": 6, "with_hse06": 6, "whose_relaxation_ended_early": 0, "with_crystalline_order": 0}, "run_times": ["a learned potential's quench at 7 K/ps in LAMMPS, 4 melts to a run, 4 runs (400 to 403 atoms): 3,263 to 4,402 s each on 4 vCPUs (AMD EPYC, Intel Xeon).", "a learned potential's quench of 6 small cells in LAMMPS (79 atoms): 326 s on 4 vCPUs (AMD EPYC).", "r²SCAN relaxation, 6 runs (79 to 84 atoms): 19 to 74 s each on 16 vCPUs (Intel Xeon).", "r²SCAN single point, 6 runs (79 to 84 atoms): 7 to 24 s each on 16 vCPUs (Intel Xeon).", "HSE06 single point, 6 runs (79 to 84 atoms): 14 to 44 s each on 16 vCPUs (Intel Xeon)."]}